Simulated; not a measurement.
{"material": "amorphous Ge₁₀Se₉₀", "family": "selector and phase-change alloys", "design": {"base": "Se", "second": "Ge", "second_percent": 10, "third": null, "third_percent": 0, "fourth": null, "fourth_percent": 0}, "nominal_atomic_percent": {"Ge": 10.0, "Se": 90.0}, "method": "One cell of this glass, which learned potentials quenched from the melt and DFT then relaxed. One cell's values scatter about the glass's. The melts were cooled under a load, which was chosen to bring six trial glasses near their measured densities. So fast a quench leaves more disorder than a real glass has, and the composition may really crystallise or unmix. VASP then calculated the cells in r²SCAN+rVV10 at one k-point, without spin. A cell counts as relaxed if no force is over 0.15 eV/Å. A learned potential proposes how the ions follow a strain or a field, and directions in which it slides are pinned. That can leave one cell's modulus a fifth too high. The moduli are Voigt's averages, an upper bound. Neighbours are counted within 0.4 Å of the sum of their covalent radii but not across four-membered rings, and their means are over the atoms. The mean bond length averages each kind of bond's median. The formation energy is from the elements' crystals and molecules, whose runs had their own cutoff and k-meshes, with no correction. The electrons' responses are plain r²SCAN's. The spectrum is of independent electrons on a finer mesh, with the empty bands raised by HSE06's shift. Tauc's line is fitted where α is 100,000 to 400,000 per cm. The index is at 1550 nm, from that spectrum alone. The index leaves out the defects' absorption, below the Tauc gap or under 0.25 eV in r²SCAN. A nearly gapless cell's index can be a fifth from the others'.", "check_against_measurements": {"summary": "Against measurements on chalcogenide films and glasses, this method's mean error, and its root-mean-square error in a change, were: density 3% low and 4% (32 cases, and 1 with no value); Young's modulus 14% low and 20% (32 cases); index 7% high and 11% (18 cases); dielectric constant κ 4% high and 24% (8 cases, and 2 with no value); Tauc gap 22% low and 29% (27 cases). Over amorphous materials of all sorts, they were 1% high and 2% for 50 bond lengths, and 1% high and 13% for 53 coordination numbers. Between like materials the Tauc gap did no better than predicting no change. There were too few cases to judge dielectric constant κ. No formation energy or thermal conductivity was compared.", "properties": {"density": {"bar": "met", "least_change_taken_as_resolved": "10%"}, "Young's modulus": {"bar": "missed, with an error in a change of 20%, against a bar of 13% and 44% for predicting no change", "least_change_taken_as_resolved": "22%"}, "refractive index": {"bar": "missed, with an error in a change of 11%, against a bar of 3.5% and 22% for predicting no change", "least_change_taken_as_resolved": "13%"}, "mean bond length": {"bar": "missed, with an error in a change of 2.7% among films, against a bar of 2% and 22% for predicting no change", "least_change_taken_as_resolved": "4%"}, "mean coordination number": {"bar": "missed, with an error in a change of 13% (15% among films), against a bar of 10% and 69% for predicting no change", "least_change_taken_as_resolved": "17%"}}, "failed": {"Tauc gap, between like materials": "an error in a change of 29%, against a bar of 9% and 24% for predicting no change"}}, "atoms_in_the_cell": {"Ge": 10, "Se": 90}, "density_g_per_cm3": 4.169, "youngs_modulus_gpa": 11.58, "mean_coordination": 2.2, "mean_bond_length_angstrom": 2.37, "formation_energy_ev_per_atom": 0.005, "static_dielectric_constant": 7.99, "refractive_index": 2.563, "tauc_gap_ev": 1.65, "bulk_modulus_gpa": 9.804, "shear_modulus_gpa": 4.443, "electronic_dielectric_constant": 6.504, "hse06_gap_between_levels_at_gamma_ev": 1.892, "failures": [], "structure_from_the_learned_potential": {"cubic_cell_side_angstrom": 14.538, "positions_angstrom": {"Ge": [[12.324, 5.695, 0.537], [13.27, 3.768, 3.138], [12.876, 9.869, 6.38], [7.557, 12.523, 3.043], [3.781, 4.725, 0.725], [6.224, 8.722, 11.872], [6.925, 0.857, 11.542], [4.987, 4.757, 6.646], [9.817, 14.438, 11.778], [9.32, 3.526, 0.892]], "Se": [[5.737, 10.098, 13.766], [13.116, 6.709, 8.529], [13.943, 12.441, 4.105], [11.139, 12.756, 10.707], [2.19, 13.388, 12.995], [7.61, 12.718, 8.915], [2.113, 9.764, 0.499], [4.848, 0.305, 10.551], [5.844, 6.484, 8.033], [8.143, 9.646, 10.761], [7.168, 3.471, 1.929], [13.036, 0.217, 9.021], [13.434, 3.616, 0.78], [13.051, 11.55, 0.964], [14.334, 11.783, 6.279], [3.343, 8.264, 5.049], [3.816, 8.187, 0.587], [4.483, 5.784, 9.843], [11.745, 9.507, 4.285], [6.54, 6.408, 12.199], [12.942, 13.903, 1.046], [13.345, 11.044, 13.243], [4.21, 2.299, 13.156], [1.369, 8.987, 4.028], [11.169, 2.853, 3.952], [3.399, 0.591, 5.844], [14.383, 5.918, 11.978], [14.296, 7.984, 6.865], [5.649, 13.854, 8.529], [1.061, 7.905, 12.064], [7.125, 6.686, 4.58], [6.538, 2.773, 12.873], [6.136, 5.299, 0.856], [8.742, 1.154, 10.036], [13.313, 6.047, 3.882], [1.201, 9.981, 8.827], [3.2, 4.416, 12.968], [1.924, 13.817, 8.799], [2.296, 3.769, 3.774], [11.21, 1.328, 13.083], [12.133, 14.096, 4.205], [10.107, 5.716, 1.391], [2.666, 4.344, 7.113], [11.283, 10.248, 8.086], [9.798, 3.206, 13.08], [9.74, 12.223, 2.121], [13.816, 1.448, 7.13], [4.187, 9.0, 10.774], [0.534, 0.3, 1.331], [8.857, 6.559, 12.545], [9.708, 6.752, 10.368], [14.418, 9.439, 10.674], [8.868, 10.85, 0.433], [9.596, 8.949, 5.151], [12.417, 3.285, 6.939], [12.259, 6.436, 12.832], [6.426, 10.378, 3.082], [13.965, 4.616, 8.272], [13.487, 7.259, 1.864], [8.805, 5.004, 4.607], [0.426, 2.447, 4.192], [11.208, 10.99, 12.242], [8.909, 3.852, 8.293], [4.333, 11.079, 12.077], [4.227, 13.295, 1.459], [10.501, 4.605, 9.812], [8.011, 9.148, 1.791], [1.168, 0.832, 13.679], [2.701, 11.744, 9.533], [10.187, 8.278, 7.311], [9.862, 5.329, 6.62], [3.475, 13.1, 4.716], [6.18, 2.693, 6.987], [3.669, 9.887, 6.727], [5.357, 1.703, 5.051], [0.426, 0.274, 10.329], [2.531, 6.439, 1.709], [2.166, 10.717, 2.646], [4.448, 13.605, 13.612], [2.414, 6.024, 8.774], [6.27, 14.271, 1.967], [7.893, 13.665, 12.905], [10.306, 1.713, 2.097], [4.972, 11.597, 5.778], [9.54, 12.288, 5.982], [5.17, 5.406, 4.378], [7.779, 13.62, 5.123], [3.366, 2.707, 1.915], [7.252, 10.397, 8.738], [11.183, 13.909, 6.3]]}}, "structure_relaxed_by_dft": {"cubic_cell_side_angstrom": 14.613, "positions_angstrom": {"Ge": [[12.324, 5.938, 0.721], [13.286, 3.773, 3.105], [12.766, 9.964, 6.326], [7.666, 12.711, 2.805], [3.806, 4.777, 0.876], [6.179, 8.637, 11.9], [6.953, 0.795, 11.651], [5.151, 4.514, 6.927], [9.898, 14.569, 11.879], [9.376, 3.698, 0.816]], "Se": [[5.718, 10.137, 13.713], [13.309, 6.92, 8.492], [13.998, 12.628, 4.07], [11.263, 12.912, 10.823], [2.25, 13.35, 13.132], [7.584, 12.579, 8.968], [2.116, 9.743, 0.42], [4.89, 0.185, 10.666], [5.938, 6.296, 8.301], [8.039, 9.432, 10.592], [7.242, 3.573, 1.917], [13.246, 0.278, 8.921], [13.392, 3.815, 0.733], [13.297, 11.767, 0.91], [14.192, 11.915, 6.24], [3.296, 8.266, 4.892], [3.835, 8.189, 0.577], [4.44, 5.797, 10.068], [11.484, 9.275, 4.409], [6.568, 6.355, 12.416], [13.005, 14.108, 0.925], [13.508, 11.237, 13.26], [4.209, 2.317, 13.281], [1.378, 9.28, 3.994], [11.138, 2.962, 3.909], [3.558, 0.384, 5.771], [13.891, 6.172, 11.871], [14.357, 8.192, 6.747], [5.762, 13.913, 8.618], [0.952, 7.801, 11.88], [6.996, 6.708, 4.904], [6.557, 2.697, 13.012], [6.075, 5.51, 1.318], [8.747, 1.077, 10.106], [13.487, 5.954, 4.065], [1.161, 10.082, 8.787], [3.319, 4.503, 13.156], [2.062, 13.84, 8.737], [2.248, 3.656, 3.833], [11.27, 1.487, 13.109], [12.216, 14.342, 4.119], [10.088, 5.856, 1.526], [2.954, 3.834, 7.595], [11.312, 10.304, 8.18], [9.897, 3.407, 13.064], [9.902, 12.312, 2.036], [13.98, 1.562, 7.049], [4.064, 8.882, 10.883], [0.489, 0.529, 1.153], [8.909, 6.547, 12.596], [9.72, 6.577, 10.372], [14.517, 9.599, 10.695], [9.334, 10.553, 0.552], [9.349, 9.176, 5.443], [12.54, 3.388, 6.895], [12.165, 7.012, 13.222], [6.335, 10.742, 2.437], [14.101, 4.811, 8.152], [13.601, 7.324, 2.139], [8.815, 5.177, 4.738], [0.35, 2.323, 4.039], [11.32, 11.152, 12.363], [9.101, 3.602, 8.314], [4.291, 11.067, 12.005], [4.331, 13.549, 1.533], [10.638, 4.474, 9.844], [8.133, 9.252, 2.077], [1.205, 0.8, 13.561], [2.779, 11.738, 9.464], [10.019, 8.411, 7.538], [9.86, 5.346, 6.788], [3.862, 12.879, 4.779], [6.447, 2.493, 6.977], [3.756, 9.655, 6.742], [5.375, 1.693, 5.037], [0.556, 0.253, 10.236], [2.545, 6.484, 1.856], [2.234, 10.865, 2.484], [4.489, 13.673, 13.728], [2.455, 5.807, 8.787], [6.387, 14.558, 1.894], [8.007, 13.708, 13.005], [10.316, 1.843, 2.026], [5.205, 11.313, 5.953], [9.641, 12.503, 5.999], [5.13, 5.301, 4.688], [7.8, 13.6, 5.03], [3.387, 2.693, 1.962], [6.887, 10.327, 8.767], [11.237, 14.21, 6.2]]}}, "run_times": ["melt and quench on a learned NEP in LAMMPS, and an anneal on PET-MAD-S 1.6, 6 runs (100 atoms): 751 to 1,161 s each on 4 vCPUs (AMD EPYC, Intel Xeon).", "r²SCAN+rVV10 relaxation in VASP, 6 runs (100 atoms): 483 to 1,649 s each on 16 vCPUs (AMD EPYC).", "r²SCAN response to a field in VASP, 3 runs (100 atoms): 2,395 to 3,074 s each on 16 vCPUs (AMD EPYC).", "r²SCAN+rVV10 force constants in VASP, 3 runs (100 atoms): 571 to 719 s each on 16 vCPUs (AMD EPYC, Intel Xeon).", "r²SCAN+rVV10 elastic constants in VASP, 6 runs (100 atoms): 859 to 1,559 s each on 16 vCPUs (AMD EPYC, Intel Xeon).", "HSE06 levels in VASP, 4 runs (100 atoms): 207 to 353 s each on 16 vCPUs (AMD EPYC, Intel Xeon).", "r²SCAN optical spectrum in VASP, 4 runs (100 atoms): 537 to 723 s each on 16 vCPUs (AMD EPYC).", "r²SCAN response to a field in VASP, with no result: 138 s on 16 vCPUs (AMD EPYC)."]}